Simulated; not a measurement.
{"formula": "Li2CaNpTe4", "space_group": "P2/m", "property": "refractive index and optical absorption", "method": {"name": "r²SCAN+rVV10 by independent particles, moved to HSE06's gap, without excitons, local fields, phonons or spin–orbit coupling", "program": "dft", "known_error": "We have no test on magnets, and in our tests on 54 other crystals with direct gaps over 1.2 eV, it missed the refractive index measured below the gap by 3% on average."}, "notes": ["In a magnet one shift for all transitions is crude, and those within an ion's own shell, which colour many such crystals, are missing. With Np, spin–orbit coupling could lower the edge by anything from almost nothing to about 1.2 eV, and no value from this spectrum is corrected for that. If p, d or f levels of Np and Te form a band edge, spin–orbit coupling mixes them, which can brighten a weak or forbidden transition, though not one that parity forbids. r²SCAN+rVV10 misplaces the f levels of Np, so the transitions from or to them are unreliable.", "Spin–orbit coupling, which is left out, splits a partly filled f shell, and may change the gap and this spectrum markedly.", "The onsets share the error of HSE06's gap. We have no test on such magnets, and in our tests on four magnetic dioxides of actinides HSE06 missed the measured gap by 0.3 eV on average.", "The remaining notes are on the crystal's structure and ground state.", "A partly filled 5f shell has several states in r²SCAN, and a calculation can end in one that is up to 0.1 eV per atom above the lowest, with another gap and another ranking of the magnetic orders.", "The ground state's moments on neptunium are the spins alone, without the orbital moments that spin–orbit coupling brings. The real moments on neptunium, and their order, may be quite different, or they may vanish.", "With moments on an open 5f shell, the gap in r²SCAN+rVV10 was typically one to two thirds of HSE06's in our tests, both without spin–orbit coupling, which may narrow them.", "r²SCAN+rVV10 can choose the wrong magnetic order, or give one to a crystal that really has none."], "structure": {"cell": {"a": 7.405, "b": 4.389, "c": 7.574, "beta": 109.45}, "sites": [["Li", "1a", 0, 0, 0], ["Li", "1f", 0, 0.5, 0.5], ["Ca", "1e", 0.5, 0.5, 0], ["Np", "1g", 0.5, 0, 0.5], ["Te", "2m", 0.2442, 0, 0.7377], ["Te", "2n", 0.2426, 0.5, 0.2547]], "relaxed_in": "r²SCAN+rVV10", "starting_structure": "a calculated one from the Alexandria database"}, "values": {"refractive_index_at_long_wavelengths": 2.86, "electronic_permittivity": 8.21, "refractive_index_at_589_nm": 2.81, "refractive_index_at_589_nm_by_polarisation": {"at 26° from a": 2.74, "along b": 2.84, "at 45° from c": 2.86}, "birefringence_at_long_wavelengths": 0.235, "birefringence_at_589_nm": 0.117, "abbe_number": null, "onset_of_direct_absorption_at_1_per_μm_eV": 1.44, "onset_above_band_gap_eV": 0.3, "onset_of_direct_absorption_at_10_per_μm_eV": 1.71, "direct_absorption_at_589_nm_per_μm": 16, "efficiency_of_an_ideal_solar_cell_0.5_μm_thick_by_direct_absorption_percent": 24.4}, "ground_state": {"method": "r²SCAN+rVV10", "program": "dft", "energy_above_hull_meV_per_atom": 71, "magnetic_order": "antiferromagnetic"}, "notes_on_the_results": {"notes": ["Every transition is moved up by 0.49 eV, which makes the least direct gap 1.35 eV, as in HSE06. The band gap in HSE06 is 1.14 eV, and without phonons nothing is absorbed between the two.", "The transition across r²SCAN+rVV10's least direct gap is forbidden or nearly so: its Kane energy 2|p|²/m is under 0.01 eV. The first transition at that point whose mean Kane energy is 1 eV or more lies 2.31 eV higher.", "The polarisations' onsets lie close together: their spread, from where one reaches 1 per μm to where all do, is 0.02 eV.", "Up to 8 eV, the mean ε₂, smoothed by 0.1 eV, has peaks of 5.7 at 1.9 eV, 7.3 at 3.7 eV, 6.5 at 4.6 eV and 11 at 6.1 eV.", "Light of 589 nm lies above the direct gap, so the index there is the real part of a complex one, which we haven't tested and which can change fast with the wavelength. The mean index doesn't rise from 656 nm to 486, where it is 3.18 and 2.99, so it has no Abbe number.", "Sunlight (AM1.5G) offers 43.0 mA/cm² above the band gap of 1.14 eV, of which a film 500 nm thick on a mirror, with no reflection at its front, absorbs 31.7 by direct transitions. With only the radiative loss of a perfect absorber with that gap, a film's efficiency would be 24.4%."]}, "run_times": {"this_property": ["HSE06 single point with band energies, 2 runs (16 atoms, 20 k-points, bands at 11 k-points, spin-polarised): 17 to 31 min each on 16 vCPUs.", "PBEsol+U single point, 2 runs (16 atoms, 6 k-points, spin-polarised): 15 s to 2.9 min each on 4 vCPUs (Intel Xeon).", "PBEsol+U search for the lowest filling of the orbitals (16 atoms, 6 k-points, spin-polarised, light settings): 5.9 min on 4 vCPUs (Intel Xeon).", "r²SCAN+rVV10 single point with independent-particle optics, 2 runs (16 atoms, 90 k-points, spin-polarised): 42 s (1 k-point for the optics, 60 empty bands) and 20 min (116 empty bands, k·p interpolation between the k-points) on 16 vCPUs.", "Together these used 19 vCPU-hours."]}}